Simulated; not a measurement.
{"formula": "Sr2Cu2HfS5", "space_group": "C2/m", "property": "orbital make-up of the electronic states", "method": {"name": "r²SCAN, with Löwdin's projections of the states", "program": "our DFT code", "known_error": "In our tests on 61 crystals, our DFT code and VASP agreed within 0.05 eV on a centre and 1 point on a share nine times in ten, but another choice of orbitals often changes a share by 10 to 60% of itself, and typically moves a centre by 0.1 eV, or by 0.3 for an early metal's d and 0.7 for a metal's p."}, "notes": ["Our DFT code projects the states on free atoms' orbitals, made orthogonal by Löwdin's method, and our own script averages over energy, so counts and shares are approximate.", "A shell's centre is the mean energy of the middle 80% of its filled states, over all its element's atoms, and its marks are the means around their 10% and 90% points. Its count includes its share of the bonds, so a formally empty shell has one too.", "Energies are from the valence-band top, and states are counted down to −12 eV, or −17 for Hf 5d and S 3p. A shell may have gaps between its marks, so its centre is a mean and needn't be a level. Weight in a distant band can pull a mark far out, and the centre too.", "The shares of the highest filled and the lowest empty state are means over any states that are degenerate with them. Those within 0.3 eV can differ, since a flatter band nearby can outweigh that state.", "The rest of the states lies in shells that aren't named, such as most elements' outer s, or in no orbital, as between the atoms. Most metals' empty p shells aren't projected on, so their neighbours' counts and shares take in part of that weight.", "The empty d shell of Sr is projected on for the shares, and not for the counts.", "The d shell of Sr is wide enough to take in part of the neighbours' states, so its weight in the filled states can be too high.", "These states are calculated without spin–orbit coupling, which would split Hf 5d.", "The remaining notes are on the crystal's structure and ground state.", "r²SCAN puts Cu's and Ag's filled d levels too high, so such a compound's gap is typically 0.6 to 1.1 eV too narrow, and can close."], "structure": {"cell": {"a": 13.05, "b": 3.863, "c": 9.147, "beta": 116.62}, "sites": [["Sr", "4i", 0.1737, 0, 0.7039], ["Cu", "4i", 0.4434, 0, 0.7055], ["Hf", "2a", 0, 0, 0], ["S", "2d", 0, 0.5, 0.5], ["S", "4i", 0.1532, 0, 0.2974], ["S", "4i", 0.3863, 0, 0.0558]], "relaxed_in": "r²SCAN", "starting_structure": "a calculated one, made by putting other elements into a structure from the Materials Project or the Crystallography Open Database and relaxing it with the learned potential PET-OMat"}, "values": {"filled_shells": {"Cu 3d": {"electrons_per_atom": 9.7, "centre_eV": -2.25, "lower_mark_eV": -4.1, "upper_mark_eV": -0.9}, "Hf 5d": {"electrons_per_atom": 2.7, "centre_eV": null, "lower_mark_eV": null, "upper_mark_eV": -1.6}, "S 3p": {"electrons_per_atom": 5.0, "centre_eV": -3.57, "lower_mark_eV": -5.4, "upper_mark_eV": -1.1}}, "shares_within_0.3_eV_of_the_valence_band_top_percent": {"S 3p": 52, "Cu 3d": 41, "Sr 4d": 3, "Hf 5d": 1, "the rest": 2}, "shares_within_0.3_eV_of_the_conduction_band_bottom_percent": {"Hf 5d": 66, "S 3p": 12, "Sr 4d": 6, "Cu 3d": 5, "the rest": 10}, "shares_of_the_highest_filled_state_percent": {"S 3p": 57, "Cu 3d": 40, "Sr 4d": 2, "the rest": 1}, "shares_of_the_lowest_empty_state_percent": {"Hf 5d": 64, "Sr 4d": 11, "S 3p": 8, "Cu 3d": 5, "the rest": 11}}, "ground_state": {"method": "r²SCAN", "program": "our DFT code", "energy_above_hull_meV_per_atom": 0, "magnetic_order": "none"}, "notes_on_the_results": {"notes": ["Part of Hf 5d lies far down, among the s bands, which pull its lower mark down to −12.0 eV, and can pull its centre too, which comes out at −4.68 eV, so neither is given as a value."]}, "run_times": {"this_property": ["Our DFT code, r²SCAN single point with density of states, 2 runs (10 atoms, 8×8×8 k-mesh, 16×16×16 k-mesh for the density of states): 68 to 73 s each on 16 vCPUs (AMD EPYC).", "Of these, the runs added for the analysis of the shells (methods run: r²SCAN) used 18 vCPU-minutes.", "Of these, the runs added for the analysis of the band edges (methods run: r²SCAN) used 19 vCPU-minutes.", "A calculation may also rest on runs that weren't added for it."]}}